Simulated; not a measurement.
{"formula": "AcScO2S", "space_group": "P4mm", "property": "relaxed structure and formation energy", "method": {"name": "r²SCAN", "program": "dft", "known_error": "On oxides and halides in our tests, it missed measured formation enthalpies by 0.07 eV per atom and volumes by 1% on average."}, "notes": ["A learned potential took the relaxation's first steps, and DFT finished it. No distortion of lower symmetry was looked for, except any that an order of spins or orbitals brings, so the crystal may be unstable against one.", "The values with spin–orbit coupling rest on a further run, with no atom moved. All the others leave it out.", "The hull is built from a list of measured and predicted phases of these elements, in the same method. Most of those were relaxed by a learned potential and then loosely by DFT, which in a few left the potential's cell as it was.", "In our tests the cohesive energies of 22 transition metals missed by 0.4 eV per atom on average, and a compound carries its elements' errors in proportion.", "Our list of phases has no other structure of this formula, so none was compared.", "Actinium has no stable isotope, so this crystal is radioactive.", "The gap in r²SCAN is typically 20 to 30% too narrow, by our tests.", "With spin–orbit coupling a gap in r²SCAN is usually too narrow, so it needn't be nearer the real one than the gap without."], "values": {"formation_energy_eV_per_atom": -3.368, "energy_above_hull_meV_per_atom": 57, "cohesive_energy_eV_per_atom": 6.61, "band_gap_eV": 3.66, "gap_is_direct": false, "least_direct_gap_eV": 4.17, "density_g_per_cm3": 5.78, "volume_Å3_per_atom": 19.29, "magnetic_order": "none", "formation_energy_with_spin_orbit_eV_per_atom": -3.366, "band_gap_with_spin_orbit_eV": 3.52, "least_direct_gap_with_spin_orbit_eV": 4.05, "dimensions_of_bonding": 3, "is_polar": true, "nearest_neighbours_Å": {"Sc–O": 2.11, "Sc–S": 2.5, "Ac–O": 2.51}, "neighbours": {"Sc": "4 O at 2.11 Å and 1 S at 2.50 Å [ScO₄S square pyramid]", "Ac": "4 O at 2.51 Å and 4 S at 3.14 Å", "O": "2 Sc at 2.11 Å (147° apart) and 2 Ac at 2.51 Å", "S": "1 Sc at 2.50 Å and 4 Ac at 3.14 Å"}, "shortest_distances_of_other_pairs_Å": {"Sc–Ac": 3.55}, "lowest_mixture_of_other_formulas": [{"formula": "Sc2O3", "space_group": "Ia-3", "share_of_atoms": 0.5, "formation_energy_eV_per_atom": -3.857, "structure_is_from": "the Materials Project"}, {"formula": "Ac2OS2", "space_group": "P2_1/c", "share_of_atoms": 0.5, "formation_energy_eV_per_atom": -2.991, "structure_is_by_analogy": true}], "energy_above_that_mixture_meV_per_atom": 57}, "structure": {"cell": {"a": 4.044, "c": 5.897}, "sites": [["Sc", "1a", 0, 0, 0], ["Ac", "1b", 0.5, 0.5, 0.3553], ["O", "2c", 0.5, 0, 0.1024], ["S", "1a", 0, 0, 0.5759]], "relaxed_in": "r²SCAN", "before_relaxation": {"source": "a calculated one from the Alexandria database", "space_group": "P4mm", "cell": {"a": 4.057, "c": 5.93}, "sites": [["Sc", "1a", 0, 0, 0], ["Ac", "1b", 0.5, 0.5, 0.3559], ["O", "2c", 0.5, 0, 0.1045], ["S", "1a", 0, 0, 0.5769]]}}, "notes_on_the_results": {"notes": ["Through its 4 O and 1 S, Sc shares edges with 4 Ac, and corners with 4 Sc (Sc–O–Sc 147°) and 4 Ac. Through its 4 O and 4 S, Ac shares faces with 4 Ac, edges with 4 Sc, and corners with 4 Sc and 4 Ac.", "The formation energy is relative to hcp Sc (ferromagnetic in r²SCAN, unlike the real metal; the moments lower that metal by about 40 meV per Sc atom), fcc Ac, O₂ molecules and orthorhombic S₈.", "No moments survive from a start with parallel spins.", "The band gap is indirect, from Z to M. The least direct gap lies at a point near k = (0.33, 0.33, 0). Here k is in the reciprocal axes of the conventional cell."]}, "run_times": {"relaxation_and_ground_state": ["The learned potential PET-MAD, first guess at the structure, which DFT may not use (5 atoms): 10 s on 4 vCPUs (AMD EPYC).", "r²SCAN single point, 3 runs (5 atoms): from 4 s (64 k-points) to 16 s (96 k-points, spin-polarised) on 4 vCPUs (Intel Xeon), summing to 34 s.", "r²SCAN relaxation (5 atoms, 96 k-points, 10 steps): 34 s on 4 vCPUs (Intel Xeon).", "r²SCAN single point with band energies, 3 runs (5 atoms, 96 k-points): from 7 s (bands at 28 k-points) to 11 s (bands at 79 k-points) on 4 vCPUs (Intel Xeon), summing to 26 s.", "r²SCAN+SOC single point with band energies (5 atoms, 64 k-points, bands at 11 k-points): 20 s on 4 vCPUs (Intel Xeon).", "r²SCAN+SOC single point with band energies (5 atoms, 64 k-points, with a search for the band edges over many further k-points): 29 s on 16 vCPUs (Intel Xeon).", "Together these used 16 vCPU-minutes."]}}